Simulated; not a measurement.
{"formula": "KNaF2", "space_group": "R-3m", "property": "spin–orbit splittings at the band edges", "method": {"name": "r²SCAN with spin–orbit coupling", "program": "dft", "known_error": "In our tests on 11 semiconductors with no atom heavier than tellurium, r²SCAN's split-off energies were typically 5% under the measured ones (in Carrier and Wei, arXiv:cond-mat/0403409), while its gaps are usually too narrow, and its spin splittings have had only one test against measurement (Sakano et al., arXiv:1205.3005)."}, "notes": ["The bands, and so the gap, were made self-consistent with spin–orbit coupling, with no atom moved.", "The crystal has an inversion, which with time reversal keeps every level twofold, so no band's spins are split.", "The remaining notes are on the crystal's structure and ground state.", "The gap of a halide in r²SCAN is typically 25 to 35% too narrow, by our tests."], "structure": {"cell": {"a": 3.478, "c": 17.458}, "sites": [["K", "3a", 0, 0, 0], ["Na", "3b", 0, 0, 0.5], ["F", "6c", 0, 0, 0.2389]], "relaxed_in": "r²SCAN", "starting_structure": "a calculated one from the Alexandria database"}, "values": {"r²SCAN_gap_without_the_coupling_eV": 6.98, "r²SCAN_gap_with_the_coupling_eV": 6.97, "valence_top_at": "Γ", "conduction_bottom_at": "Γ", "valence_split_off_energy_eV": 0.062, "valence_spin_splitting_meV": 0, "valence_spin_splitting_coefficient_α_eV_Å": 0, "conduction_spin_splitting_meV": 0, "conduction_spin_splitting_coefficient_α_eV_Å": 0}, "ground_state": {"method": "r²SCAN", "program": "dft", "energy_above_hull_meV_per_atom": 38, "magnetic_order": "none"}, "notes_on_the_results": {"notes": ["Without the coupling, the valence edge at Γ has three levels within 48 meV. With it, the second pair of levels there lies 39 meV lower than the first, and the third 91 meV lower. That fits one threefold level which the crystal field has split, with a split-off energy of 62 meV, though the levels' orbitals weren't examined.", "Without the coupling, the conduction edge isn't a threefold level that lies clear of the other bands, so it gets no split-off energy."]}, "run_times": {"this_property": ["r²SCAN+SOC single point with band energies (4 atoms, 196 k-points, with a search for the band edges over many further k-points): 13 s on 4 vCPUs (Intel Xeon)."]}}